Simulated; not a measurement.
{"formula": "Ni3S2", "space_group": "R32", "property": "relaxed structure and ground state", "method": {"name": "r²SCAN", "program": "VASP 6.6.1", "in_general": "The crystal is relaxed with density functional theory in VASP, a plane-wave PAW code, using r²SCAN, a meta-GGA functional, with spin. DFT starts from a learned potential's guess (PET-MAD or PET-OMat) where that lies near the starting structure, and from the starting structure too where the guess goes far. A few collinear magnetic orders are tried wherever a moment survives, and the relaxation keeps the starting symmetry unless such an order lowers it. All this is at 0 K, for perfectly ordered crystals, without zero-point energy, spin–orbit coupling, a Hubbard U or long-range dispersion forces. VASP gives the energies, forces and stresses, and our own optimiser moves the atoms and the cell, with the stress corrected for the finite cutoff."}, "values": {"volume_Å3_per_atom": 13.13, "density_g_per_cm3": 6.08, "formation_energy_eV_per_atom": -0.429, "cohesive_energy_eV_per_atom": 4.38, "band_gap_eV": 0.0, "magnetic_order": "none"}, "structure": {"cell": {"a": 5.682, "c": 7.045}, "sites": [["Ni", "9d", 0.7451, 0, 0], ["S", "6c", 0, 0, 0.2461]], "relaxed_in": "r²SCAN", "starting_structure": "a measured one from the Crystallography Open Database", "before_relaxation": {"space_group": "R32", "cell": {"a": 5.746, "c": 7.135}, "sites": [["Ni", "9d", 0.747, 0, 0], ["S", "6c", 0, 0, 0.245]]}}, "measured": ["Measured at an unlisted temperature: a = 5.746 Å and c = 7.135 Å (Fleet, American Mineralogist 62, 341, 1977; COD 9000564). The relaxed volume is 3.5% smaller. In the measured cell, the relaxed fractional coordinates put every atom within 0.02 Å of its measured place."], "notes_on_the_results": {"notes": ["Relaxed Ni₃S₂: space group R32, 5 atoms in the primitive cell, 13.13 Å³ per atom, 6.08 g/cm³", "Neighbours: Ni has 4 S (2 at 2.24 and 2 at 2.26 Å) and 4 Ni (2 at 2.47 and 2 at 2.51 Å) [NiS₄ tetrahedron, angles 100 to 128°]. S has 6 Ni (3 at 2.24 and 3 at 2.26 Å).", "Formation energy: −0.429 eV per atom, from ferromagnetic fcc Ni (space group Fm-3m) and orthorhombic S₈ (space group Fddd).", "Cohesive energy: 4.38 eV per atom, from free atoms. The elements' own are Ni 4.63, S 2.93. These all leave out spin–orbit coupling, which usually lowers a free atom's energy more than a bound one's, and so would probably lower the crystal's cohesive energy by up to about 0.06 eV per atom.", "Magnetism: no moments. No lower state came from starting with parallel spins.", "Band gap (r²SCAN): none, so it is a metal. The density of states at the Fermi level, averaged over about 0.1 eV, is 0.41 per eV per atom."]}, "run_times": {"this_calculation": ["The learned potential PET-OMat, first guess at the structure, which DFT may not use (5 atoms): 16 s on 4 vCPUs (Intel Xeon).", "VASP, r²SCAN single point, 5 runs (5 atoms): from 61 s (108 k-points, spin-polarised, light settings) to 2.5 min (500 k-points, spin-polarised, light settings) on 4 vCPUs (AMD EPYC), summing to 8.9 min.", "The learned potential PET-OMat, finite-difference Hessian to precondition DFT's relaxation, 2 runs (5 atoms): 8 to 9 s each on 4 vCPUs.", "VASP, r²SCAN relaxation, 2 runs (5 atoms, 2 steps): 65 s (500 k-points) and 1.9 min (686 k-points) on 16 vCPUs.", "VASP, r²SCAN single point with band energies (5 atoms, 686 k-points, bands at 213 k-points): 1.8 min on 16 vCPUs (AMD EPYC).", "Together these used 1.9 vCPU-hours."]}}